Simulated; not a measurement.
{"material": "amorphous GeSiO₄ on 4H-SiC", "family": "amorphous insulators on GaN and silicon carbide", "design": {"channel": "4H-SiC", "host": "Ge", "guest": "Si", "share": 0.5, "nitrogen": 0}, "what": "one cell of amorphous GeSiO₄", "formula": "Ge19O76Si19", "method": "Quenched from the melt with the learned potential PET-MAD, which also gave the vibrations, and relaxed with its cell in r²SCAN (our DFT code). The gap with vibrations is from one snapshot, so its difference from the gap at rest is noisy. A gap is at Γ. It passes over one filled level for every 20 anions, and up to as many empty ones that are spread over fewer than ten atoms. The optical permittivity is from r²SCAN in VASP.", "check_against_measurements": {"summary": "Barriers for holes were compared with 18 photoemission values from three groups, mostly of simple oxides on GaN. A change of insulator within one group's values was 0.63 eV off, against 1.03 eV for predicting no change, but among the metal oxides alone it was hardly better than predicting no change. Barriers for electrons failed the same check (1.6 eV off, no better than no change), and oxynitrides, the interface's own dipole and the other properties are unchecked.", "properties": {"barrier for holes": {"bar": "missed, with an error in a change of 0.63 eV, where 0.5 was allowed and predicting no change gives 1.03", "least_change_taken_as_resolved": "0.65 eV"}}, "failed": {"barrier for electrons": "an error in a change of 1.63 eV, against a bar of 0.50 and 1.60 for predicting no change"}}, "known_limit": "Against 12 measured cases on GaN and SiC, ten of this method's conduction edges were within about 0.8 eV, as often high as low. MgO's was about 3 eV too low, and that of an oxide of Al and Ti 1.5 eV too high. So a change in the barrier for electrons between insulators was no better than predicting none.", "caveats": ["By our own rule, a cell is partly crystallised if its cations' strongest Bragg peak is over half a perfect crystal's. Glassy ones have 0.15 to 0.4 of it, and some lie between.", "The hybrid's gaps of these glasses can miss those of real films by about 2 eV either way. Silica's is 9.9 eV against a measured 8.9 (Afanas'ev and Stesmans, 2000), and MgO's barriers on GaN are 2.3 eV for holes and 0.1 for electrons, against a measured 1.2 and 2.8 (Supardan and colleagues, 2019)."], "quench_ps": 14.4, "partly_crystallised": false, "density_g_cm3": 3.101, "optical_permittivity_zz": 2.429, "gap_ev": {"r2scan": 4.53, "hse06": 5.746, "dielectric_dependent_pbe0": 8.25, "dielectric_dependent_pbe0_with_vibrations": 7.984}, "cations": {"Ge": {"anions_around": 4.053, "median_bond_angstrom": 1.746}, "Si": {"anions_around": 4.053, "median_bond_angstrom": 1.62}}, "largest_force_left_ev_angstrom": 0.032, "structure_from_learned_potential": {"lattice_angstrom": [[11.936, 0.0, 0.0], [0.0, 11.936, 0.0], [0.0, 0.0, 11.936]], "sites_fractional": [["O", 0.8669, 0.8436, 0.5501], ["O", 0.543, 0.7701, 0.1821], ["O", 0.2959, 0.8115, 0.7902], ["Ge", 0.4941, 0.9857, 0.8444], ["O", 0.6674, 0.1923, 0.2492], ["Si", 0.7251, 0.8807, 0.8584], ["Si", 0.2818, 0.285, 0.9273], ["O", 0.9362, 0.6029, 0.2953], ["O", 0.8317, 0.0569, 0.1573], ["O", 0.3995, 0.0708, 0.473], ["O", 0.4461, 0.2201, 0.6499], ["O", 0.5556, 0.1181, 0.842], ["O", 0.9911, 0.2865, 0.7313], ["O", 0.9726, 0.5834, 0.7104], ["O", 0.099, 0.4901, 0.3933], ["Si", 0.9939, 0.5725, 0.4158], ["Ge", 0.5157, 0.1343, 0.5456], ["Si", 0.3508, 0.8679, 0.6798], ["O", 0.915, 0.111, 0.3464], ["Si", 0.0935, 0.3569, 0.7799], ["O", 0.0372, 0.6898, 0.47], ["Ge", 0.1274, 0.9551, 0.5934], ["Ge", 0.0396, 0.9611, 0.826], ["Ge", 0.7251, 0.3782, 0.7905], ["O", 0.404, 0.6054, 0.8068], ["O", 0.0871, 0.268, 0.4211], ["O", 0.2631, 0.904, 0.5848], ["O", 0.4848, 0.7369, 0.4106], ["Ge", 0.2913, 0.6848, 0.8612], ["O", 0.4535, 0.1388, 0.2694], ["O", 0.8924, 0.3481, 0.3279], ["O", 0.3216, 0.7144, 0.2392], ["Ge", 0.2667, 0.445, 0.5876], ["O", 0.828, 0.2672, 0.112], ["O", 0.113, 0.1006, 0.6115], ["O", 0.4003, 0.4287, 0.6618], ["Si", 0.8801, 0.7151, 0.2376], ["O", 0.926, 0.7452, 0.1131], ["Ge", 0.1539, 0.0393, 0.2041], ["O", 0.1564, 0.4137, 0.6727], ["O", 0.0221, 0.3915, 0.1138], ["Ge", 0.8944, 0.3758, 0.1817], ["O", 0.1603, 0.6332, 0.8271], ["O", 0.1762, 0.565, 0.1334], ["O", 0.5058, 0.3507, 0.2635], ["Si", 0.1632, 0.371, 0.3786], ["Si", 0.3765, 0.0528, 0.3411], ["Ge", 0.2689, 0.0296, 0.9715], ["Ge", 0.1632, 0.4189, 0.1288], ["O", 0.0524, 0.1473, 0.1715], ["O", 0.5893, 0.8766, 0.8684], ["O", 0.8997, 0.2011, 0.5492], ["Si", 0.7662, 0.783, 0.6147], ["O", 0.5612, 0.2329, 0.4413], ["Ge", 0.7079, 0.4939, 0.035], ["Si", 0.4609, 0.3212, 0.7349], ["O", 0.7887, 0.8012, 0.9483], ["O", 0.7661, 0.0083, 0.8782], ["O", 0.4051, 0.9275, 0.2982], ["O", 0.1777, 0.2726, 0.8417], ["O", 0.7614, 0.8379, 0.7365], ["O", 0.0332, 0.9561, 0.2324], ["O", 0.5412, 0.6048, 0.5844], ["O", 0.583, 0.3735, 0.7577], ["Si", 0.0337, 0.5851, 0.8314], ["Ge", 0.3102, 0.6224, 0.1266], ["O", 0.2491, 0.3813, 0.0166], ["O", 0.912, 0.5137, 0.508], ["O", 0.6489, 0.7985, 0.5472], ["O", 0.8143, 0.4909, 0.1371], ["O", 0.2238, 0.9714, 0.0967], ["Si", 0.7454, 0.1641, 0.1425], ["O", 0.9939, 0.8772, 0.9371], ["Ge", 0.9693, 0.8188, 0.4504], ["O", 0.8011, 0.4343, 0.6801], ["Si", 0.6333, 0.6687, 0.1783], ["O", 0.3195, 0.7005, 0.0024], ["O", 0.1676, 0.0212, 0.8666], ["Si", 0.8672, 0.5438, 0.6335], ["O", 0.2991, 0.1703, 0.9955], ["O", 0.9595, 0.6569, 0.9182], ["O", 0.4197, 0.9763, 0.7196], ["O", 0.746, 0.7063, 0.2389], ["O", 0.6662, 0.1453, 0.0355], ["Si", 0.5188, 0.4553, 0.1808], ["O", 0.4358, 0.7743, 0.6257], ["O", 0.7833, 0.6491, 0.6254], ["Ge", 0.9443, 0.2361, 0.4134], ["O", 0.7645, 0.2422, 0.8282], ["Si", 0.5484, 0.2287, 0.3072], ["O", 0.2721, 0.3757, 0.4621], ["O", 0.3972, 0.9649, 0.9514], ["O", 0.9499, 0.0661, 0.7722], ["O", 0.2102, 0.3562, 0.2527], ["O", 0.0669, 0.9248, 0.4647], ["Si", 0.9173, 0.771, 0.9799], ["Ge", 0.6924, 0.1326, 0.8925], ["Si", 0.533, 0.7343, 0.5346], ["Ge", 0.4203, 0.5875, 0.6635], ["O", 0.0474, 0.4529, 0.8643], ["Ge", 0.439, 0.7899, 0.2827], ["O", 0.5842, 0.5581, 0.2428], ["O", 0.6149, 0.0512, 0.5995], ["O", 0.2937, 0.5897, 0.5849], ["O", 0.7537, 0.4716, 0.8996], ["O", 0.0671, 0.8804, 0.706], ["O", 0.6572, 0.6314, 0.0489], ["O", 0.9027, 0.8179, 0.3225], ["Ge", 0.9859, 0.1586, 0.6621], ["O", 0.5934, 0.4104, 0.0739], ["O", 0.3909, 0.3151, 0.8513], ["Si", 0.95, 0.0654, 0.2238], ["O", 0.4014, 0.5081, 0.1369], ["O", 0.2435, 0.0745, 0.3128]]}, "structure_after_r2scan": {"lattice_angstrom": [[12.074, 0.35, -0.003], [0.35, 11.948, 0.383], [-0.003, 0.383, 11.638]], "sites_fractional": [["O", 0.8454, 0.8549, 0.5366], ["O", 0.5305, 0.7611, 0.1857], ["O", 0.29, 0.813, 0.7934], ["Ge", 0.4985, 0.0098, 0.7913], ["O", 0.6791, 0.1762, 0.2441], ["Si", 0.7171, 0.8854, 0.8393], ["Si", 0.2815, 0.2828, 0.9368], ["O", 0.933, 0.6056, 0.2987], ["O", 0.8552, 0.0547, 0.1586], ["O", 0.3966, 0.0658, 0.4757], ["O", 0.4434, 0.221, 0.6482], ["O", 0.5591, 0.1567, 0.8235], ["O", 0.0018, 0.3016, 0.7218], ["O", 0.9587, 0.5937, 0.7094], ["O", 0.1107, 0.4979, 0.3926], ["Si", 0.9999, 0.5746, 0.4181], ["Ge", 0.5013, 0.1214, 0.5557], ["Si", 0.335, 0.874, 0.6754], ["O", 0.9423, 0.1189, 0.3422], ["Si", 0.0976, 0.3696, 0.7747], ["O", 0.0277, 0.6921, 0.4724], ["Ge", 0.1091, 0.9542, 0.5927], ["Ge", 0.0437, 0.9683, 0.8368], ["Ge", 0.7231, 0.3846, 0.7879], ["O", 0.3945, 0.5951, 0.8208], ["O", 0.0872, 0.2779, 0.4385], ["O", 0.2419, 0.8966, 0.5765], ["O", 0.4781, 0.7087, 0.4201], ["Ge", 0.2806, 0.6819, 0.8622], ["O", 0.469, 0.1264, 0.2703], ["O", 0.8916, 0.3504, 0.3239], ["O", 0.3133, 0.7121, 0.2469], ["Ge", 0.2766, 0.4434, 0.5929], ["O", 0.8309, 0.2684, 0.1064], ["O", 0.1045, 0.0993, 0.609], ["O", 0.3993, 0.413, 0.6832], ["Si", 0.8707, 0.7187, 0.2379], ["O", 0.9186, 0.7438, 0.1116], ["Ge", 0.1737, 0.0313, 0.191], ["O", 0.1535, 0.4378, 0.666], ["O", 0.0256, 0.3905, 0.1122], ["Ge", 0.8961, 0.3735, 0.1732], ["O", 0.153, 0.6384, 0.8196], ["O", 0.1745, 0.561, 0.1434], ["O", 0.5219, 0.3383, 0.2777], ["Si", 0.1682, 0.3717, 0.3889], ["Si", 0.3837, 0.0462, 0.3397], ["Ge", 0.2824, 0.0308, 0.9626], ["Ge", 0.1634, 0.4167, 0.1326], ["O", 0.0677, 0.1395, 0.1513], ["O", 0.5839, 0.8957, 0.852], ["O", 0.8961, 0.2059, 0.5511], ["Si", 0.7529, 0.7823, 0.5995], ["O", 0.5821, 0.1887, 0.4484], ["Ge", 0.7013, 0.4992, 0.0322], ["Si", 0.4803, 0.2849, 0.7609], ["O", 0.7855, 0.8186, 0.9446], ["O", 0.7566, 0.014, 0.8302], ["O", 0.4114, 0.9167, 0.3145], ["O", 0.19, 0.2844, 0.8352], ["O", 0.7507, 0.8162, 0.7299], ["O", 0.0588, 0.9518, 0.238], ["O", 0.5453, 0.6088, 0.6193], ["O", 0.5825, 0.3702, 0.7605], ["Si", 0.0288, 0.5931, 0.8279], ["Ge", 0.3041, 0.6185, 0.1384], ["O", 0.2513, 0.3843, 0.0191], ["O", 0.9283, 0.5034, 0.5117], ["O", 0.6325, 0.8017, 0.5378], ["O", 0.8147, 0.4927, 0.1268], ["O", 0.2512, 0.9559, 0.0927], ["Si", 0.7612, 0.158, 0.1363], ["O", 0.992, 0.8837, 0.9484], ["Ge", 0.9554, 0.8231, 0.4461], ["O", 0.7972, 0.4415, 0.6749], ["Si", 0.6295, 0.6648, 0.1813], ["O", 0.3063, 0.6968, 0.0066], ["O", 0.173, 0.0174, 0.8669], ["Si", 0.8673, 0.5456, 0.6264], ["O", 0.2727, 0.167, 0.0134], ["O", 0.9565, 0.6678, 0.9138], ["O", 0.3771, 0.9919, 0.7095], ["O", 0.7387, 0.7061, 0.2392], ["O", 0.6876, 0.1342, 0.0255], ["Si", 0.5249, 0.4499, 0.1926], ["O", 0.4309, 0.7935, 0.6229], ["O", 0.7824, 0.6501, 0.59], ["Ge", 0.9522, 0.2395, 0.4147], ["O", 0.7766, 0.2481, 0.8238], ["Si", 0.5634, 0.2077, 0.3095], ["O", 0.278, 0.3678, 0.472], ["O", 0.4183, 0.014, 0.9229], ["O", 0.9573, 0.087, 0.7918], ["O", 0.2108, 0.3473, 0.2611], ["O", 0.0437, 0.928, 0.4666], ["Si", 0.9129, 0.7791, 0.9768], ["Ge", 0.6989, 0.1382, 0.877], ["Si", 0.5231, 0.7317, 0.5456], ["Ge", 0.4252, 0.5615, 0.6818], ["O", 0.0471, 0.4586, 0.8636], ["Ge", 0.4306, 0.7769, 0.2916], ["O", 0.5922, 0.548, 0.2488], ["O", 0.5753, 0.028, 0.6519], ["O", 0.3124, 0.5845, 0.5824], ["O", 0.7403, 0.4799, 0.8921], ["O", 0.0521, 0.8871, 0.7162], ["O", 0.6493, 0.6372, 0.047], ["O", 0.8933, 0.825, 0.3123], ["Ge", 0.9882, 0.1714, 0.6682], ["O", 0.5948, 0.4133, 0.0781], ["O", 0.3999, 0.2931, 0.8732], ["Si", 0.9737, 0.0645, 0.2217], ["O", 0.4023, 0.5045, 0.1579], ["O", 0.256, 0.0766, 0.2995]]}, "run_times": ["r²SCAN and HSE06 on the channel's crystal in our DFT code (8 atoms): 8 s on 16 vCPUs (Intel Xeon).", "melt, quench and vibrations of the glass with PET-MAD, 6 runs (114 atoms): 1,034 to 2,218 s each on 4 vCPUs (AMD EPYC, Intel Xeon).", "r²SCAN relaxation of the glass in our DFT code, 6 runs (114 atoms): 96 to 491 s each on 16 vCPUs (AMD EPYC).", "levels of the glass in our DFT code, once with HSE06 and twice with dielectric-dependent PBE0, 6 runs (114 atoms): 272 to 315 s each on 16 vCPUs (AMD EPYC).", "melt and quench of the insulator on the channel with PET-MAD, 10 runs (288 atoms): 1,221 to 1,894 s each on 16 vCPUs (AMD EPYC, Intel Xeon).", "r²SCAN relaxation of the stack in our DFT code, 10 runs (384 atoms): 221 to 1,138 s each on 16 vCPUs (AMD EPYC, Intel Xeon)."]}